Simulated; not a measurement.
{"material": "Im-3m Cr(110) on Pnma TiSi(110)", "family": "joints between two conductors", "design": {"substrate": "TiSi", "film": "Cr", "fit": 1}, "method": "One abrupt interface between two stoichiometric slabs in vacuum, at 0 K, with the film strained to the substrate. Indices are on the axes of each space group's standard setting. Each crystal was relaxed beforehand in r²SCAN+rVV10 in VASP. The learned potential PET-MAD ranked its faces and endings, and with D3 chose the arrangement, and but for magnetic metals and some other magnets set the film's thinning and inner displacements and each slab's far face, which DFT holds as they are. r²SCAN+rVV10 in our DFT code (PAW, 480 eV, dipole correction) relaxed up to 6 Å on each side of the interface, and the same atoms of each slab alone, for up to three pairs of endings. The values are those of the pair with the highest work of separation less the cost of its two cuts, which is the potential's less what the bare slabs gain in DFT.", "check_against_measurements": {"summary": "The works were compared with published values for 30 pairs. The 6 pairs of solid elements, whose values rest on estimated surface energies, were 0.27 J/m² off (root mean square), but the 24 of a metal on a carbide, nitride or boride, mostly measured as liquid drops and then raised by 28% (the median by which the solid metals' calculated surface energies exceed their liquids' measured surface tensions), were 1.3 J/m² too high on average, and their differences hardly beat predicting none (1.15 against 1.26 J/m²). The work functions of 41 faces, nearly all of elements, were 0.31 eV off, and 0.11 eV too low on average. Works between other compounds, and the distance, are unchecked. About a fifth of the library was added after this comparison: most of its magnets, ordered alloys and semimetals, every crystal of over 24 atoms, and those with Pr, Nd or a noble gas.", "properties": {"work of separation": {"bar": "missed, with an error in a change of 1.18 J/m², against a bar of 0.45 and 1.44 for predicting no change", "least_change_taken_as_resolved": "1.45 J/m²"}, "contact potential": {"bar": "missed, with an error in a change of 0.41 eV, against a bar of 0.30 and 0.82 for predicting no change", "least_change_taken_as_resolved": "0.45 eV"}}}, "warnings": ["r²SCAN makes chromium's moments several times too large, and its real order is a spin-density wave, so these values needn't be real chromium's.", "Chromium's calculated lattice constant is 2.3% over the measured one, so the strains aren't real chromium's.", "Nothing tests how far the two crystals would react in time, or whether this interface could be grown. Other faces, endings or oxygen contents can give very different values."], "caution": "Some of these results are doubtful; see the notes after them.", "substrate": {"formula": "TiSi", "space_group": "Pnma", "lattice_lengths_A": [6.5, 3.627, 4.988], "face": "(110)", "cells_in_the_ending": 1, "outer_planes_before_relaxing": "Ti, Si₂ at 0.6 Å, Ti at 1.1 Å, Ti at 1.6 Å", "on_the_relaxed_bare_face": "each element's outermost atom lies at a depth of 0.0 Å for Ti and 0.1 Å for Si", "bare_work_function_eV": 4.1}, "film": {"formula": "Cr", "space_group": "Im-3m", "lattice_lengths_A": [2.951, 2.951, 2.951], "face": "(110)", "cells_in_the_ending": 1, "outer_planes_before_relaxing": "Cr₂, Cr₂ at 2.1 Å", "space_group_note": "The group is that without the spins. The cell was relaxed in a magnetic order of lower symmetry.", "note": "The lattice lengths are the unstrained crystal's, and the bare levels the strained film's.", "bare_work_function_eV": 4.78}, "fit": "3 cells of Cr(110) on 1 of TiSi(110), with [1-11] along [001], in 37.1 Å² and 68 atoms; the film is strained by +3.0% and −2.4% in the plane and −0.3% along its normal", "values": {"work_of_separation_J_per_m2": 3.54, "shortest_distance_across_A": 2.35, "contact_potential_eV": 0.68}, "standard_errors": {}, "definitions": {"work_of_separation_J_per_m2": "The energy to part the interface into two relaxed slabs, with the film still strained.", "shortest_distance_across_A": "The shortest distance between an atom of the substrate and one of the film.", "contact_potential_eV": "The film's work function less the substrate's, on the bare faces that join."}, "search": ["the learned potential PET-MAD, with D3's dispersion, relaxed 32 placings of 2 pairs of endings, and has a work of separation of 4.53 J/m² for this one", "TiSi ends, before relaxing and in one cell of its face, in Ti, Si₂ at 0.6 Å, Ti at 1.1 Å, Ti at 1.6 Å", "Cr ends, before relaxing and in one cell of its face, in Cr₂, Cr₂ at 2.1 Å", "the potential has no spin, and was given V in place of Cr", "in the search, magnetic Cr kept its bulk's structure throughout"], "other_endings": ["in the same DFT with TiSi ending in Si, Ti at 0.4 Å, Ti at 0.9 Å, Si₂ at 1.4 Å (the cut goes through a plane of Si₂, and leaves it partly filled, with Si), which ranks 0.13 J/m² behind: contact potential +0.41 eV and work of separation 3.48 J/m², with a bare work function of 4.37 eV for TiSi and Cr–Si nearest across (its joined cell's furthest atom, of Si, moved 0.84 Å)"], "bonding": "shortest distance across 2.35 Å (Cr–Si, the film's atom first); contacts within 1.17 times their covalent radii and 0.7 Å of both atoms' shortest: Cr–Si 29.6 per nm² at 2.35–2.84 Å, Cr–Ti 21.5 per nm² at 2.57–3.15 Å", "magnetism": ["bulk Cr is antiferromagnetic, with 2.7 µB on Cr, which came lowest from 3 collinear starts in VASP's r²SCAN before it was relaxed, by 293 meV for each magnetic atom; longer and non-collinear orders weren't tried, and the real crystal's may differ", "in our DFT code's spheres, which differ from VASP's, its magnetic atoms nearest the interface have 2.2 to 2.4 µB on Cr, against 3.0 µB on Cr at the bare face; inside the slab they have 2.5 µB on Cr", "Cr's cells are counted as magnetic ones, and its slab's moments needn't cancel", "with spins started as in the bulk, the joined cell has −0.9 µB, and its parts 0.0"], "moments_of_the_structures_atoms_bohr_magnetons": [-0.0, -0.0, -0.0, -0.0, -0.02, -0.0, -0.0, 0.01, 0.0, -0.0, -0.0, -0.01, -0.01, -0.0, -0.0, 0.02, 0.01, -0.0, 0.0, -0.0, -0.03, 0.0, -0.0, 0.04, 0.01, 0.01, 0.01, -0.21, -0.13, 0.01, 0.02, -0.18, 2.98, -2.98, 2.5, -2.5, 2.47, -2.47, 2.46, -2.45, 2.38, -2.47, 2.29, -2.21, 2.98, -2.98, 2.5, -2.5, 2.47, -2.47, 2.45, -2.45, 2.29, -2.47, 2.45, -2.26, 2.98, -2.98, 2.5, -2.5, 2.47, -2.47, 2.46, -2.45, 2.38, -2.46, 2.27, -2.29], "structure": {"cell_A": [[4.988, 0.0, 0.0], [0.0, 7.443, 0.0], [0.0, 0.0, 38.4]], "symbols": "Ti Si Si Ti Ti Si Si Ti Ti Si Si Ti Ti Si Si Ti Ti Si Si Ti Ti Si Si Ti Ti Si Si Ti Ti Si Si Ti Cr Cr Cr Cr Cr Cr Cr Cr Cr Cr Cr Cr Cr Cr Cr Cr Cr Cr Cr Cr Cr Cr Cr Cr Cr Cr Cr Cr Cr Cr Cr Cr Cr Cr Cr Cr", "substrate_atoms": 32, "positions_from_the_learned_potential_A": [[1.95, 5.65, 7.33], [4.44, 4.84, 7.4], [1.78, 0.67, 7.62], [4.37, 7.33, 8.28], [0.64, 2.79, 8.71], [3.18, 2.09, 8.88], [0.68, 5.23, 9.39], [3.12, 4.49, 9.76], [1.85, 7.37, 10.21], [4.24, 6.61, 10.67], [1.8, 2.36, 10.9], [4.35, 1.62, 11.31], [0.64, 4.47, 11.81], [3.21, 3.74, 12.21], [0.72, 6.94, 12.48], [3.13, 6.19, 12.9], [1.85, 1.63, 13.37], [4.27, 0.86, 13.79], [1.8, 4.11, 14.04], [4.38, 3.36, 14.38], [0.61, 6.18, 14.92], [3.15, 5.42, 15.48], [0.74, 1.13, 15.67], [3.14, 0.4, 16.07], [1.7, 3.4, 16.41], [4.17, 2.64, 16.69], [1.65, 4.91, 18.69], [4.15, 4.92, 17.87], [0.74, 0.09, 18.07], [3.28, 7.26, 18.69], [0.21, 2.54, 18.79], [2.7, 2.31, 18.59], [0.02, 2.45, 31.07], [4.18, 4.94, 31.07], [3.35, 3.7, 28.99], [0.85, 3.7, 28.99], [0.02, 2.45, 26.91], [4.18, 4.94, 26.91], [3.35, 3.7, 24.83], [0.85, 3.7, 24.83], [0.02, 2.45, 22.75], [4.18, 4.94, 22.75], [3.35, 3.7, 20.67], [0.85, 3.7, 20.67], [1.69, 4.94, 31.07], [0.85, 7.42, 31.07], [0.02, 6.18, 28.99], [2.52, 6.18, 28.99], [1.69, 4.94, 26.91], [0.85, 7.42, 26.91], [0.02, 6.18, 24.83], [2.52, 6.18, 24.83], [1.69, 4.94, 22.75], [0.85, 7.42, 22.75], [0.02, 6.18, 20.67], [2.52, 6.18, 20.67], [3.35, 7.42, 31.07], [2.52, 2.45, 31.07], [1.69, 1.21, 28.99], [4.18, 1.21, 28.99], [3.35, 7.42, 26.91], [2.52, 2.45, 26.91], [1.69, 1.21, 24.83], [4.18, 1.21, 24.83], [3.35, 7.42, 22.75], [2.52, 2.45, 22.75], [1.69, 1.21, 20.67], [4.18, 1.21, 20.67]], "relaxed_positions_A": [[1.95, 5.65, 7.33], [4.44, 4.84, 7.4], [1.78, 0.67, 7.62], [4.37, 7.33, 8.28], [0.64, 2.79, 8.71], [3.18, 2.09, 8.88], [0.68, 5.23, 9.39], [3.12, 4.49, 9.76], [1.85, 7.37, 10.21], [4.24, 6.61, 10.67], [1.8, 2.36, 10.9], [4.35, 1.62, 11.31], [0.64, 4.47, 11.81], [3.21, 3.74, 12.21], [0.72, 6.94, 12.48], [3.13, 6.19, 12.9], [1.85, 1.63, 13.37], [4.28, 0.87, 13.79], [1.8, 4.12, 14.05], [4.37, 3.37, 14.39], [0.6, 6.18, 14.92], [3.13, 5.43, 15.49], [0.74, 1.13, 15.67], [3.14, 0.44, 16.08], [1.73, 3.39, 16.44], [4.2, 2.65, 16.71], [1.62, 4.9, 18.67], [4.09, 4.95, 17.94], [0.71, 0.18, 18.1], [3.24, 7.29, 18.7], [0.23, 2.63, 18.86], [2.72, 2.34, 18.61], [0.03, 2.45, 31.08], [4.19, 4.93, 31.08], [3.36, 3.69, 29.0], [0.86, 3.69, 29.0], [0.03, 2.45, 26.92], [4.19, 4.93, 26.92], [3.35, 3.69, 24.83], [0.86, 3.69, 24.83], [0.04, 2.45, 22.76], [4.19, 4.94, 22.75], [3.41, 3.73, 20.67], [0.91, 3.74, 20.81], [1.69, 4.93, 31.08], [0.86, 7.41, 31.08], [0.03, 6.17, 29.0], [2.52, 6.17, 29.0], [1.69, 4.93, 26.92], [0.86, 7.41, 26.92], [0.03, 6.17, 24.83], [2.52, 6.18, 24.84], [1.7, 4.94, 22.76], [0.86, 7.41, 22.73], [0.02, 6.17, 20.55], [2.5, 6.14, 20.69], [3.36, 7.41, 31.08], [2.52, 2.45, 31.08], [1.69, 1.21, 29.0], [4.19, 1.21, 29.0], [3.36, 7.41, 26.92], [2.52, 2.45, 26.92], [1.7, 1.21, 24.83], [4.19, 1.2, 24.83], [3.36, 7.4, 22.74], [2.54, 2.44, 22.75], [1.68, 1.18, 20.66], [4.2, 1.19, 20.69]], "largest_force_eV_per_A": 0.073}, "notes_on_the_results": {"warnings": ["The joined cell has rearranged, moving an atom of Si in TiSi by 1.7 Å, and another search could end elsewhere."]}, "run_times": ["structure search with the learned potential PET-MAD and D3 (68 atoms): 132 s on 16 vCPUs (AMD EPYC).", "r²SCAN+rVV10 relaxation of a slab in our DFT code (68 atoms): 6,308 s on 16 vCPUs (AMD EPYC).", "r²SCAN+rVV10 single point of a slab in our DFT code, 5 runs (32 to 68 atoms): 17 to 343 s each on 16 vCPUs (AMD EPYC, Intel Xeon).", "r²SCAN+rVV10 relaxation of a slab in our DFT code, 4 runs (32 to 68 atoms): 14 to 298 s each on 16 vCPUs (AMD EPYC)."]}